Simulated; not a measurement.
{"formula": "LaSb3Te6", "space_group": "P2_1/m", "property": "point defect", "of": {"defect": "Sb on Te's site", "site": ["Te", "2e", 0.1286, 0.25, 0.476]}, "method": {"name": "r²SCAN+rVV10 supercell at one k-point, searched from several starting structures in PBEsol, corrected for its size, and set against HSE06's band edges", "program": "VASP 6.6.1, with our DFT code for the band edges and the permittivity, and pydefect 0.10.1 for the correction"}, "notes": ["Only the nearest neighbours are listed, so longer bonds may be left out.", "The remaining notes are on the crystal's structure and ground state.", "Without spin–orbit coupling, a narrow gap in r²SCAN+rVV10 of a compound of Sb, Te, Hg or Tl can be too wide as well as too narrow.", "With spin–orbit coupling a gap in r²SCAN+rVV10 is usually too narrow, so it needn't be nearer the real one than the gap without."], "caution": "Some of these results are doubtful; see the notes after them.", "values": {"host_band_gap_eV": 0.83, "stable_charges": [0, -1], "transition_levels": [{"charges": "0/-1", "above_valence_band_eV": 0.01, "below_conduction_band_eV": 0.83, "kind": "shallow acceptor"}], "formation_energy_with_fermi_level_at_valence_band_top_eV": {"0": 0.66, "-1": 0.66}, "formation_energy_with_fermi_level_in_mid_gap_eV": 0.24, "growth_for_these_energies": {"favours_the_defect": "most", "chemical_potentials_from_elements_at_0_K_eV": {"Sb": -0.02, "Te": -0.2}, "in_equilibrium_with": ["the phases into which the crystal would decompose, in its place", "solid Sb₈Te₉", "solid Sb₂Te₃ from the Materials Project"]}}, "structure": {"cell": {"a": 13.04, "b": 4.298, "c": 13.028, "beta": 109.71}, "sites": [["La", "2e", 0.1941, 0.25, 0.0425], ["Sb", "2e", 0.3466, 0.25, 0.4537], ["Sb", "2e", 0.6073, 0.25, 0.1432], ["Sb", "2e", 0.9508, 0.25, 0.6917], ["Te", "2e", 0.1286, 0.25, 0.476], ["Te", "2e", 0.2346, 0.25, 0.798], ["Te", "2e", 0.5659, 0.25, 0.3867], ["Te", "2e", 0.6013, 0.25, 0.9208], ["Te", "2e", 0.756, 0.25, 0.7456], ["Te", "2e", 0.9743, 0.25, 0.1141]], "relaxed_in": "r²SCAN+rVV10", "starting_structure": "a guess, made by putting other elements into a known structure and scaling its cell"}, "ground_state": {"method": "r²SCAN+rVV10", "program": "our DFT code", "energy_above_hull_meV_per_atom": 33, "magnetic_order": "none"}, "notes_on_the_results": {"notes": ["Charges from +1 to −1 were calculated, in a supercell of 60 atoms whose images lie 12.9 Å apart. There, at one mean-value k-point, away from Γ, VASP relaxed ten defect structures with PBEsol, and then, with r²SCAN+rVV10, the best at each charge that the defect held. A relaxation stops, often at its first step in the second functional, once it is predicted to gain under 4 meV more in the first or 8 meV in the second, and that gain is counted. One that runs out of steps may have up to 50 meV left. The size correction (after Kumagai and Oba) uses a static permittivity of 23 to 55 by axis. Of three sites it is on the one that is lowest at a charge of −1, by 0.15 and 0.24 eV in PBEsol. Its other charges were started only there, and on another site its levels may differ. Of the six sites that Te has, only three were calculated.", "Aligned by the mean electrostatic potential, HSE06's valence-band top lies 0.13 eV below r²SCAN+rVV10's, and its conduction-band bottom 0.11 eV above r²SCAN+rVV10's, whose gap is 0.59 eV with the supercell's settings. These values leave out spin–orbit coupling, which narrows the ground state's gap by 0.18 eV. Unless it is said below, a deep level stays put while those edges move, so its depth changes by that edge's shift.", "The level (0/−1) is shallow: no deeper state of its hole was found by a search that began in PBEsol, and a hydrogen-like model with a calculated band mass of 0.64 free-electron masses binds it by under 0.01 eV.", "At a charge of −1, it has 3 Sb at 2.90 to 2.93 Å, where Te had 3 Sb at 2.95 to 2.99 Å.", "These energies put the crystal 33 meV per atom above its competing phases of other formulas, so it is taken as level with them, which narrows the chemical potentials' range or fixes them.", "With the Fermi level less than 0.17 eV below the conduction-band bottom its energy is below zero, so it would form until it had pushed the Fermi level back.", "The remaining notes are on the crystal's structure and ground state.", "The ground state's band edges weren't searched for again with spin–orbit coupling, so its gap with that may be too wide."], "on_the_method": {"known_error": "This sort of defect wasn't checked systematically, but donors' levels deeper than 0.1 eV were 0.4 eV from measured ones on average, and anion vacancies' 0.6 eV; formation energies were 0.5 eV off for Schottky and Frenkel pairs, nearly all in halides, and a like calculation of neutral oxygen vacancies was 0.8 eV off."}}, "run_times": {"this_property": ["Our DFT code, r²SCAN single point (20 atoms, 18 k-points): 24 s on 4 vCPUs (AMD EPYC).", "Our DFT code, r²SCAN single point (20 atoms, 56 k-points): 14 s on 16 vCPUs (AMD EPYC).", "Our DFT code, r²SCAN single point with band energies, 5 runs (20 atoms): from 13 s (36 k-points, bands at 4 k-points) to 44 s (40 k-points, bands at 86 k-points) on 16 vCPUs, summing to 2.1 min.", "Our DFT code, HSE06 single point with band energies (20 atoms, 18 k-points, bands at 3 k-points): 3.8 min on 32 vCPUs (Intel Xeon).", "Our DFT code, r²SCAN DFPT Γ-point phonons, permittivity and Born charges with their ground state (20 atoms, 56 k-points, 312-point k-mesh for the density and further k-points of its own for the field's response): 5.5 min on 32 vCPUs (AMD EPYC).", "pydefect, finite-size charge corrections, 9 runs: 2 to 3 s each on 4 vCPUs (AMD EPYC), summing to 22 s.", "Its runs, timed or not, include those on the perfect crystal, and any on an element, but not those behind its hull of competing phases."]}}